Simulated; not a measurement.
{"material": "Tl on AlGaN₂(10-10)", "family": "contacts to nitride semiconductors", "design": {"semiconductor": "AlGaN2", "face": "(10-10)", "contact": "Tl"}, "name": "Tl on AlGaN₂(10-10)", "semiconductor": "AlGaN2", "semiconductor_face": "(10-10)", "contact": "Tl", "contact_structure": "hcp", "contact_space_group": "P6_3/mmc", "spin": "none, so any magnetic order is left out", "terminating_element": null, "segregated_element": null, "method": "Periodic cells of alternating semiconductor and contact, each with two interfaces and its own orientation of the contact, which takes the strain. The learned potential PET-MAD chose each cell's endings and arrangement. Our DFT code then relaxed all but the semiconductor's middle in r²SCAN (PAW, 480 eV). A barrier joins r²SCAN's Fermi level to the bulk's HSE06 band edges through the electrostatic potential in that middle, with spin–orbit coupling in the valence edge. It is the named face's, and the interface energy is the mean of that face's and the opposite one's. The interface energy is against the bulk semiconductor and the strained contact, whose strain energy is the learned potential's, at the chemical potentials given, which are in the middle of any range that is left free, and against the pure element for any added atoms. That with no reservoir has each cell at the potentials that favour it least, of those that the two crystals allow with the difference between the two mixed elements held as given. A relaxation has settled once its forces are under 0.12 eV/Å and the next step promises under 0.03 eV, or once they are under 0.35 eV/Å and two steps have gained under 0.03 eV.", "check_against_measurements": {"summary": "This method failed its comparison with measurements on such contacts. Against published electron barriers of 13 contacts on GaN and AlN, it was 1.16 eV off (root mean square), though studies of n-type and p-type layers differ by more than that among themselves. Within one study, the difference between two contacts was 1.00 eV off, which is worse than the 0.42 eV of predicting none. AlGaN₂, BN, most compounds and interface energies are unchecked. That comparison came before the search was made to favour stoichiometric faces, and a rerun of most of its cases was still worse than predicting none. The calculated gaps of GaN and AlN are 3.15 and 5.61 eV, against a measured 3.43 (Liu et al., MRS Proceedings) and 6.02 (Physical Review B 82, 075208, 2010). So these values are this method's, and aren't known to be a real contact's.", "properties": {}}, "notes": ["with one cell, the barrier is that of the arrangement found, and another search could give a different one", "this face is nonpolar, but the ordered crystal's two sides differ, so the barrier is one side's, and is rough, as the potential's slope in the semiconductor's middle is followed in a straight line to the face", "every interface is clean and at 0 K; the search lets the outer 3 to 4 Å of each crystal mix, which for a reactive metal can take up most or all of the contact, as that may be only 11 Å thick", "the search is short and can miss the lowest arrangement, and the barriers have no image lowering or band bending", "the k-mesh is shifted to leave out the zone's centre, so states at a band's very edge aren't sampled; a negative barrier means that the Fermi level lies in the band, and its size is rough", "VASP supplied the band edges' small steps from the k-mesh to the true extrema, and the spin–orbit shift", "the two mixed elements' chemical potentials differ as the energies of formation of AlN and GaN do, or as nearly as the contact allows", "in choosing the cells, any more or less N than a stoichiometric face has was priced at whichever end of the semiconductor's range of chemical potentials favours it least", "AlGaN₂ is an ordered crystal, which stands for the alloy with equal parts"], "electron_barrier_eV": 2.12, "hole_barrier_eV": 2.06, "hse06_band_gap_eV": 4.18, "interface_energy_J_per_m2": 1.81, "interface_energy_with_no_reservoir_J_per_m2": 1.81, "values_are": "means over the cells", "cells_without_a_result": 0, "barrier_standard_error_eV": 0.27, "barrier_standard_error_is": "from the 0.27 eV by which such a contact's cells usually scatter", "chemical_potentials_against_the_elements_eV": {"Al": -2.6, "Ga": -0.65, "N": -0.65, "Tl": 0.0}, "cells": [{"contact_face": "(0001)", "contact_strains_percent": [2.8, -3.9], "area_angstrom2": 32.1, "formula": "Al18Ga18N36Tl18", "electron_barrier_eV": 2.12, "hole_barrier_eV": 2.06, "interface_energy_J_per_m2": 1.81, "rough_electron_barrier_at_the_opposite_face_eV": 1.86, "k_mesh": [6, 6, 1], "largest_force_eV_per_angstrom": 0.094, "relaxation_settled": true, "thickest_mixed_layer_angstrom": 0.0, "contact_atoms": 18, "contact_atoms_over_3.6_angstrom_from_the_semiconductors": 12, "structure_from_the_learned_potential": {"lattice_angstrom": [[3.145, 5.098, 0.0], [-3.145, 5.098, 0.0], [-0.24, 4.325, 42.012]], "species": ["Tl", "Tl", "Tl", "Tl", "Tl", "Tl", "N", "N", "Al", "Al", "Ga", "Ga", "N", "N", "N", "N", "Al", "Al", "N", "N", "Ga", "Ga", "Al", "N", "Al", "N", "Ga", "N", "Ga", "N", "Al", "N", "Al", "N", "Ga", "N", "Ga", "N", "Al", "N", "Al", "N", "Ga", "N", "Ga", "N", "Al", "N", "Al", "N", "Ga", "N", "Ga", "N", "Al", "N", "Al", "N", "Ga", "N", "Ga", "N", "Al", "Al", "N", "N", "N", "N", "Ga", "Ga", "Al", "Al", "N", "N", "Ga", "N", "N", "Ga", "Tl", "Tl", "Tl", "Tl", "Tl", "Tl", "Tl", "Tl", "Tl", "Tl", "Tl", "Tl"], "cartesian_positions_angstrom": [[1.852, 4.656, -16.847], [-1.356, 6.353, -16.813], [-1.252, 2.931, -16.613], [0.074, 5.117, -14.154], [-0.012, 8.437, -13.845], [0.039, 1.819, -13.62], [0.0, 3.174, -11.361], [-0.001, 8.329, -11.36], [-0.0, 4.993, -11.196], [-0.001, 10.136, -11.138], [1.565, 7.654, -10.496], [-1.565, 7.654, -10.493], [1.557, 5.691, -10.431], [-1.558, 5.69, -10.432], [-1.575, 3.206, -8.649], [1.574, 3.206, -8.647], [1.568, 5.093, -8.576], [-1.567, 5.092, -8.576], [-0.0, 0.582, -7.72], [-0.0, 5.68, -7.711], [-0.0, 2.55, -7.729], [0.0, 7.65, -7.723], [0.0, 5.103, -5.884], [-0.0, 3.209, -5.914], [0.001, 0.007, -5.886], [-0.0, 8.309, -5.911], [-1.573, 2.55, -4.994], [1.573, 5.681, -4.994], [1.573, 2.55, -4.994], [-1.573, 5.681, -4.994], [1.573, 5.109, -3.178], [1.573, 3.217, -3.178], [-1.573, 5.109, -3.178], [-1.573, 3.217, -3.178], [0.0, 2.55, -2.27], [0.0, 0.584, -2.27], [0.0, 7.647, -2.27], [0.0, 5.681, -2.27], [0.0, 0.012, -0.454], [0.0, 8.314, -0.454], [0.0, 5.109, -0.454], [0.0, 3.217, -0.454], [1.573, 2.55, 0.454], [-1.573, 5.681, 0.454], [-1.573, 2.55, 0.454], [1.573, 5.681, 0.454], [-1.573, 5.109, 2.27], [-1.573, 3.217, 2.27], [1.573, 5.109, 2.27], [1.573, 3.217, 2.27], [0.0, 7.647, 3.178], [0.0, 5.681, 3.178], [0.0, 2.55, 3.178], [0.0, 0.584, 3.178], [0.0, 5.109, 4.994], [0.0, 3.217, 4.994], [0.0, 0.012, 4.994], [0.0, 8.314, 4.994], [-1.572, 2.552, 5.894], [1.572, 5.687, 5.901], [1.573, 2.549, 5.89], [-1.573, 5.684, 5.903], [1.573, 5.117, 7.707], [-1.572, 5.114, 7.713], [1.573, 3.221, 7.722], [-1.572, 3.218, 7.733], [0.002, 5.684, 8.61], [-0.002, 0.587, 8.611], [0.006, 2.542, 8.602], [-0.006, 7.64, 8.601], [0.009, 5.126, 10.442], [-0.008, 10.224, 10.443], [-0.021, 8.332, 10.47], [0.021, 3.235, 10.473], [1.572, 7.61, 11.217], [1.572, 5.734, 11.259], [-1.573, 5.677, 11.257], [-1.572, 7.558, 11.288], [-1.51, 4.401, 13.548], [1.595, 5.784, 13.766], [-1.422, 7.618, 14.197], [-2.823, 5.525, 16.616], [0.23, 3.86, 16.798], [0.356, 7.267, 16.868], [1.632, 5.554, 19.569], [-1.538, 3.887, 19.655], [-1.57, 7.261, 19.574], [0.313, 0.496, 22.416], [0.35, 3.859, 22.422], [0.301, 7.267, 22.397]]}, "structure_relaxed_in_r2scan": {"lattice_angstrom": [[3.145, 5.098, 0.0], [-3.145, 5.098, 0.0], [-0.145, 4.324, 42.152]], "species": ["Tl", "Tl", "Tl", "Tl", "Tl", "Tl", "N", "N", "Al", "Al", "Ga", "Ga", "N", "N", "N", "N", "Al", "Al", "N", "N", "Ga", "Ga", "Al", "N", "Al", "N", "Ga", "N", "Ga", "N", "Al", "N", "Al", "N", "Ga", "N", "Ga", "N", "Al", "N", "Al", "N", "Ga", "N", "Ga", "N", "Al", "N", "Al", "N", "Ga", "N", "Ga", "N", "Al", "N", "Al", "N", "Ga", "N", "Ga", "N", "Al", "Al", "N", "N", "N", "N", "Ga", "Ga", "Al", "Al", "N", "N", "Ga", "N", "N", "Ga", "Tl", "Tl", "Tl", "Tl", "Tl", "Tl", "Tl", "Tl", "Tl", "Tl", "Tl", "Tl"], "cartesian_positions_angstrom": [[1.804, 4.709, -16.862], [-1.364, 6.385, -16.823], [-1.304, 2.956, -16.639], [0.034, 5.295, -14.131], [0.01, 8.61, -13.847], [0.026, 1.924, -13.618], [0.004, 3.184, -11.339], [0.003, 8.338, -11.332], [0.007, 5.01, -11.238], [0.008, 10.156, -11.191], [1.568, 7.656, -10.494], [-1.56, 7.657, -10.492], [1.564, 5.689, -10.425], [-1.55, 5.689, -10.424], [-1.572, 3.203, -8.628], [1.577, 3.203, -8.627], [1.572, 5.093, -8.594], [-1.564, 5.092, -8.594], [0.003, 0.58, -7.714], [0.003, 5.679, -7.705], [0.002, 2.547, -7.729], [0.003, 7.646, -7.724], [0.0, 5.102, -5.894], [0.0, 3.208, -5.902], [0.0, 0.006, -5.897], [0.0, 8.308, -5.9], [-1.573, 2.55, -4.994], [1.573, 5.681, -4.994], [1.573, 2.55, -4.994], [-1.573, 5.681, -4.994], [1.573, 5.109, -3.178], [1.573, 3.217, -3.178], [-1.573, 5.109, -3.178], [-1.573, 3.217, -3.178], [0.0, 2.55, -2.27], [0.0, 0.584, -2.27], [0.0, 7.647, -2.27], [0.0, 5.681, -2.27], [0.0, 0.012, -0.454], [0.0, 8.314, -0.454], [0.0, 5.109, -0.454], [0.0, 3.217, -0.454], [1.573, 2.55, 0.454], [-1.573, 5.681, 0.454], [-1.573, 2.55, 0.454], [1.573, 5.681, 0.454], [-1.573, 5.109, 2.27], [-1.573, 3.217, 2.27], [1.573, 5.109, 2.27], [1.573, 3.217, 2.27], [0.0, 7.647, 3.178], [0.0, 5.681, 3.178], [0.0, 2.55, 3.178], [0.0, 0.584, 3.178], [0.0, 5.109, 4.994], [0.0, 3.217, 4.994], [0.0, 0.012, 4.994], [0.0, 8.314, 4.994], [-1.572, 2.55, 5.905], [1.573, 5.687, 5.889], [1.573, 2.547, 5.9], [-1.572, 5.684, 5.892], [1.576, 5.115, 7.709], [-1.569, 5.112, 7.714], [1.577, 3.218, 7.714], [-1.568, 3.215, 7.726], [0.005, 5.687, 8.592], [0.002, 0.589, 8.593], [0.012, 2.542, 8.618], [-0.002, 7.639, 8.618], [0.015, 5.129, 10.439], [-0.002, 10.226, 10.44], [-0.014, 8.334, 10.457], [0.034, 3.237, 10.456], [1.584, 7.629, 11.246], [1.579, 5.749, 11.23], [-1.566, 5.683, 11.235], [-1.562, 7.568, 11.324], [-1.579, 4.458, 13.536], [1.536, 5.909, 13.766], [-1.58, 7.777, 14.143], [-2.835, 5.541, 16.572], [0.244, 3.838, 16.821], [0.298, 7.268, 16.781], [1.572, 5.498, 19.54], [-1.615, 3.818, 19.638], [-1.607, 7.206, 19.615], [0.307, 0.494, 22.45], [0.365, 3.887, 22.476], [0.322, 7.277, 22.475]]}}], "run_times": ["structure search with the learned potential PET-MAD (90 atoms): 379 s on 16 vCPUs (AMD EPYC).", "r²SCAN relaxation in our DFT code (90 atoms): 160 s on 16 vCPUs (AMD EPYC).", "r²SCAN single point in our DFT code (90 atoms): 434 s on 16 vCPUs (Intel Xeon)."]}